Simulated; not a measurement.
{"formula": "AgInTeSe", "space_group": "I2_12_12_1", "property": "point defect", "of": {"defect": "Se vacancy"}, "method": {"name": "r²SCAN+rVV10 supercell at one k-point, searched from several starting structures in PBEsol, corrected for its size, and set against HSE06's band edges", "program": "VASP 6.6.1, with our DFT code for the band edges and the permittivity, and pydefect 0.10.1 for the correction", "known_error": "Seven anion vacancies' levels were 0.6 eV from measured ones on average; formation energies were 0.5 eV off for Schottky and Frenkel pairs, nearly all in halides, and a like calculation of neutral oxygen vacancies was 0.8 eV off."}, "notes": ["Charges from +2 to −2 were calculated, in a supercell of 48 atoms whose images lie 11.8 Å apart. There, at one mean-value k-point, away from Γ, VASP relaxed 13 defect structures with PBEsol, and then, with r²SCAN+rVV10, the best at each charge that the defect held. A relaxation stops, often at its first step in the second functional, once it is predicted to gain under 4 meV more in the first or 8 meV in the second, and that gain is counted. One that runs out of steps may have up to 50 meV left. The size correction (after Kumagai and Oba) uses a static permittivity taken as 10.6 to 11.0 by axis. In our DFT code's perturbation theory with r²SCAN a polar vibration is too near zero in frequency to fix the permittivity, and that vibration is taken as real and very soft. That functional gives this crystal a direct gap of only 0.49 eV, so the permittivity is a rough one, from a coarse k-mesh that avoids the points of high symmetry.", "The remaining notes are on the crystal's structure and ground state.", "r²SCAN+rVV10 puts Cu's and Ag's filled d levels too high, so such a compound's gap is typically 0.6 to 1.1 eV too narrow, and can close.", "With spin–orbit coupling a gap in r²SCAN+rVV10 is usually too narrow, so it needn't be nearer the real one than the gap without."], "caution": "Some of these results are doubtful; see the notes after them.", "values": {"host_band_gap_eV": 0.95, "stable_charges": null, "transition_levels": [{"charges": "+2/0", "above_valence_band_eV": null, "below_conduction_band_eV": null}, {"charges": "0/-1", "above_valence_band_eV": null, "below_conduction_band_eV": null}], "formation_energy_with_fermi_level_at_valence_band_top_eV": {"+2": 1.3, "0": null, "-1": 2.39, "-2": 3.59}, "formation_energy_with_fermi_level_in_mid_gap_eV": null, "growth_for_these_energies": {"favours_the_defect": "most", "chemical_potentials_from_elements_at_0_K_eV": {"Se": -0.59}, "in_equilibrium_with": ["the phases into which the crystal would decompose, in its place", "elemental Ag", "solid Ag₂Te from the Materials Project", "solid AgIn₃Se₅ (structure by analogy)", "solid AgInTe₂ from the Materials Project"]}, "opposite_growth": {"chemical_potentials_from_elements_at_0_K_eV": {"Se": -0.35}, "in_equilibrium_with": ["the phases into which the crystal would decompose, in its place", "elemental Te", "solid Ag₂Te from the Materials Project", "solid AgIn₃Se₅ (structure by analogy)", "solid AgInTe₂ from the Materials Project"], "adds_to_formation_energy_eV": 0.24}, "unpaired_electrons": {"+2": 0, "0": 0, "-1": 1}}, "structure": {"cell": {"a": 6.239, "b": 6.37, "c": 12.242}, "sites": [["Ag", "4c", 0, 0.25, 0.1101], ["In", "4c", 0, 0.25, 0.6203], ["Te", "4a", 0.7618, 0, 0.25], ["Se", "4b", 0.25, 0.9871, 0]], "relaxed_in": "r²SCAN+rVV10", "starting_structure": "a calculated one from the Materials Project"}, "ground_state": {"method": "r²SCAN+rVV10", "program": "our DFT code", "energy_above_hull_meV_per_atom": 11, "magnetic_order": "none"}, "notes_on_the_results": {"notes": ["Aligned by the mean electrostatic potential, HSE06's valence-band top lies 0.31 eV below r²SCAN+rVV10's, and its conduction-band bottom 0.20 eV above r²SCAN+rVV10's, whose gap is 0.44 eV with the supercell's settings. These values leave out spin–orbit coupling, which narrows the ground state's gap by 0.13 eV. Unless it is said below, a deep level stays put while those edges move, so its depth changes by that edge's shift.", "At a charge of +2, its 2 nearest In (at first 2.62 Å away) move about 0.85 Å outwards, and its 2 nearest Ag (at first 2.66 Å away) move about 0.8 Å outwards. At a charge of 0, its 2 nearest In (at first 2.62 Å away) move about 0.55 Å inwards, and its 2 nearest Ag (at first 2.66 Å away) move about 0.75 Å outwards. At a charge of −1, with one unpaired electron and 48% of the atoms' spin on two In and two Te, one Ag atom nearby moves 1.1 Å towards the site, and then has 1 Ag at 2.74 Å, 2 Te at 2.86 to 2.97 Å and 2 In at 2.92 to 3.07 Å, while one other Ag atom moves 1.1 Å towards the site.", "These energies put the crystal 11 meV per atom above its competing phases of other formulas, which is within the functional's error, so it is taken as level with them, which narrows the chemical potentials' range or fixes them.", "The following capture's numbers are only for information, and aren't settled, since the energy of one of its two charges isn't. At a charge of −1 the defect can capture a hole from the valence-band top, which frees 0.77 eV. Its luminescence isn't settled, since with the atoms held the charge of 0 came out below its relaxed state, so these numbers are only for information. The relaxation is −0.05 eV within the cell, and −0.01 eV with the correction for its size, which would put the emission's peak at 0.78 eV.", "At a charge of 0 the search missed a lower structure, that of the next charge, so its energy and levels aren't settled. That charge may be the lowest in mid-gap, so the energy there isn't settled.", "These numbers aren't settled, and are only for information. The charges that came out stable are +2, 0 and −1. With the Fermi level at the valence-band top, the formation energy came out at 1.61 eV at a charge of 0. Counted from the valence-band top, the runs put the level (+2/0) at 0.16 eV and the level (0/−1) at 0.77 eV. In mid-gap the formation energy came out at 1.61 eV.", "At a charge of −2, where it isn't stable, the last carriers may be the band's own, which only so small a cell holds near the defect. Only the nearest neighbours are listed, so longer bonds may be left out."]}, "run_times": {"this_property": ["Our DFT code, r²SCAN single point, 2 runs (8 atoms): 9 s (36 k-points) and 19 s (147 k-points) on 4 vCPUs (AMD EPYC).", "Our DFT code, r²SCAN single point with band energies, 3 runs (8 atoms): from 8 s (75 k-points, bands at 4 k-points) to 33 s (96 k-points, bands at 95 k-points) on 4 vCPUs, summing to 52 s.", "Our DFT code, HSE06 single point with band energies (8 atoms, 75 k-points, bands at 1 k-point): 1.7 min on 16 vCPUs (AMD EPYC).", "Our DFT code, HSE06 single point (8 atoms, 75 k-points): 45 s on 16 vCPUs (AMD EPYC).", "Our DFT code, r²SCAN DFPT permittivity and Born charges with their ground state (8 atoms, 32 k-points): 5.5 min on 4 vCPUs (AMD EPYC).", "Our DFT code, r²SCAN DFPT Γ-point phonons with their ground state (8 atoms, 32 k-points): 12 min on 4 vCPUs (AMD EPYC 9R45).", "pydefect, finite-size charge corrections, 16 runs: 2 to 3 s each on 4 vCPUs, summing to 35 s.", "Its runs, timed or not, include those on the perfect crystal, and any on an element, but not those behind its hull of competing phases."]}}